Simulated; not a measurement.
{"formula": "Sr3Ga2O6", "space_group": "I4/mmm", "property": "point defect", "of": {"defect": "interstitial Ga"}, "method": {"name": "r²SCAN supercell at one k-point, searched from several starting structures in PBEsol, relaxed in VASP, given its energies by single points in our DFT code, corrected for its size, and set against HSE06's band edges", "program": "VASP 6.6.1 for the supercells' structures, with our DFT code for their energies, our DFT code for the band edges and the permittivity, and pydefect 0.10.1 for the correction", "known_error": "This sort of defect wasn't checked systematically, but donors' levels deeper than 0.1 eV were 0.4 eV from measured ones on average, and anion vacancies' 0.6 eV; formation energies were 0.5 eV off for Schottky and Frenkel pairs, nearly all in halides, and a like calculation of neutral oxygen vacancies was 0.8 eV off. All those tests but the oxygen vacancies' had VASP's energies for the supercells, and not our DFT code's. The cells weren't relaxed again in our DFT code, which would usually change the energies only slightly."}, "notes": ["Charges from +3 to +1 were calculated, in a supercell of 99 atoms whose images lie 11.6 Å apart. There, at one mean-value k-point, away from Γ, VASP relaxed eight defect structures with PBEsol, and then, with r²SCAN, the best at each charge that the defect held. A relaxation stops, often at its first step in the second functional, once it is predicted to gain under 4 meV more in the first or 8 meV in the second, and that gain is counted. One that runs out of steps may have up to 50 meV left. The size correction (after Kumagai and Oba) uses a static permittivity of 11.2 to 17.3 by axis.", "Only its likeliest places were calculated, so a lower one may have been missed. Only the nearest neighbours are listed, so longer bonds may be left out. HSE06 often makes so wide a gap too narrow, by a few tenths of an eV or, in the widest, by over 2 eV, so levels may lie further from one edge or both than is given, and one just inside the true gap may be missed. The edges' error also passes into the formation energies of charged states, and of those with a shallow or localised carrier.", "The remaining notes are on the crystal's structure and ground state.", "The gap in r²SCAN is typically 20 to 30% too narrow, by our tests."], "caution": "Some of these results are doubtful; see the notes after them.", "values": {"host_band_gap_eV": 2.85, "stable_charges": [3, 1], "further_charges_may_be_stable": true, "transition_levels": [{"charges": "+3/+1", "above_valence_band_eV": 2.57, "below_conduction_band_eV": 0.28}], "formation_energy_with_fermi_level_at_valence_band_top_eV": {"+3": -3.3, "+1": 1.84}, "formation_energy_with_fermi_level_in_mid_gap_eV": 0.97, "growth_for_these_energies": {"favours_the_defect": "most", "chemical_potentials_from_elements_at_0_K_eV": {"Ga": -0.06}, "in_equilibrium_with": ["the phases into which the crystal would decompose, in its place", "solid Sr₄Ga₂O₇ (structure by analogy)", "solid Sr₂Ga₂O₅ from the Materials Project", "solid SrGa₄ from the Materials Project"]}, "opposite_growth": {"chemical_potentials_from_elements_at_0_K_eV": {"Ga": -4.08}, "in_equilibrium_with": ["the phases into which the crystal would decompose, in its place", "O₂ gas at 1000 K and 1 bar", "solid Sr₄Ga₂O₇ (structure by analogy)", "solid Sr₂Ga₂O₅ from the Materials Project"], "adds_to_formation_energy_eV": 4.02}}, "structure": {"cell": {"a": 3.851, "c": 20.169}, "sites": [["Sr", "2a", 0, 0, 0], ["Sr", "4e", 0, 0, 0.1816], ["Ga", "4e", 0, 0, 0.3962], ["O", "4e", 0, 0, 0.3037], ["O", "8g", 0, 0.5, 0.0845]], "relaxed_in": "r²SCAN", "starting_structure": "a calculated one from the Open Quantum Materials Database"}, "ground_state": {"method": "r²SCAN", "program": "our DFT code", "energy_above_hull_meV_per_atom": 16, "magnetic_order": "none"}, "notes_on_the_results": {"notes": ["Aligned by the mean electrostatic potential, HSE06's valence-band top lies 0.83 eV below r²SCAN's, and its conduction-band bottom 0.26 eV above r²SCAN's, whose gap is 1.75 eV with the supercell's settings. Unless it is said below, a deep level stays put while those edges move, so its depth changes by that edge's shift.", "The formation energies and levels are from single points in our DFT code with r²SCAN, at the same k-point, on the structures that VASP relaxed: the perfect cell's and the defect's at charges of +3, +2 and +1. The elements' energies are our DFT code's too, as the chemical potentials are. The structures, the spins, the orbitals that decide which states count and the band masses are VASP's. So are r²SCAN's own gap and band edges above.", "The level (+3/+1) takes more than one electron at once, but there the charge +2 lies 0.07 eV higher by a hydrogen-like estimate, so near that a negative U isn't shown.", "At a charge of +3, it has 4 O at 1.87 Å. At a charge of +1, it has 4 O at 2.08 to 2.10 Å and 2 Ga at 2.35 Å.", "These energies put the crystal 16 meV per atom above its competing phases of other formulas, which is within the functional's error, so it is taken as level with them, which narrows the chemical potentials' range or fixes them. From its element at 0 K, whatever else that would form, it costs 0.06 eV less.", "No run was made at a negative charge, since the search stops where PBEsol shows no level of the defect's own for more electrons, so such a state isn't ruled out.", "No charge more negative than +1 was calculated. The defect may rearrange again to take more carriers, so which of those are stable isn't known.", "These numbers aren't settled, and are only for information. With the Fermi level at the valence-band top, the formation energy came out at 4.66 eV at a charge of 0. Counted from the valence-band top, the runs put the level (+1/0) at 2.83 eV.", "O₂ is taken as no richer than at 1000 K and 1 bar, and all else is at 0 K. With the Fermi level less than 1.10 eV above the valence-band top its energy is below zero, so it would form until it had pushed the Fermi level back."]}, "run_times": {"this_property": ["Our DFT code, r²SCAN single point, 5 runs: from 7 s (11 atoms, 72 k-points) to 2.4 min (99 atoms, 1 k-point) on 4 vCPUs, summing to 6.7 min.", "Our DFT code, HSE06 single point with band energies (11 atoms, 72 k-points, bands at 1 k-point): 27 s on 16 vCPUs (AMD EPYC).", "Our DFT code, r²SCAN single point with band energies (11 atoms, 144 k-points, bands at 4 k-points): 6 s on 4 vCPUs (AMD EPYC).", "Our DFT code, r²SCAN DFPT Γ-point phonons, permittivity and Born charges with their ground state (11 atoms, 100 k-points, further k-points of its own for the field's response): 22 s on 16 vCPUs (AMD EPYC).", "pydefect, finite-size charge corrections, 14 runs: 2 to 4 s each on 4 vCPUs, summing to 34 s.", "Its runs, timed or not, include those on the perfect crystal, and any on an element, but not those behind its hull of competing phases."]}}